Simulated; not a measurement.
{"formula": "Ba2MgP2", "space_group": "Cmc2_1", "property": "relaxed structure and formation energy", "method": {"name": "r²SCAN+rVV10", "program": "dft", "known_error": "On compounds with a large volume per atom in our tests, it missed measured formation enthalpies by 0.06 eV per atom and volumes by 1.7% on average. Its competing phases and elements may have used one too. Put on one zero, their energies agreed within 0.13 meV per atom in nine of ten, but about one magnetic run in fifty ended in another state."}, "notes": ["A learned potential took the relaxation's first steps, and DFT finished it. No distortion of lower symmetry was looked for, except any that an order of spins or orbitals brings, so the crystal may be unstable against one.", "The hull is built from a list of measured and predicted phases of these elements, in the same method. Most of those were relaxed by a learned potential and then loosely by DFT, which in a few left the potential's cell as it was.", "A label such as Ba1 counts that element's sites, in the structure's order.", "The formation energy is relative to bcc Ba, hcp Mg and black P (measured enthalpies usually start from red P or else from white P, which lies higher).", "The gap in r²SCAN+rVV10 is typically 20 to 30% too narrow, by our tests."], "values": {"formation_energy_eV_per_atom": -1.209, "energy_above_hull_meV_per_atom": 0, "cohesive_energy_eV_per_atom": 3.88, "band_gap_eV": 1.2, "gap_is_direct": false, "least_direct_gap_eV": 1.41, "density_g_per_cm3": 3.97, "volume_Å3_per_atom": 30.21, "magnetic_order": "none", "dimensions_of_bonding": 3, "is_polar": true, "nearest_neighbours_Å": {"Mg–P": 2.63, "Ba–P": 3.12}, "neighbours": {"Ba1": "5 P (1 at 3.12, 2 at 3.19 and 2 at 3.32 Å) [distorted BaP₅ square pyramid; 1 more P at 3.95 Å]", "Ba2": "5 P (1 at 3.12, 2 at 3.26 and 2 at 3.37 Å) [distorted BaP₅ square pyramid]", "Mg": "4 P (2 at 2.63, 1 at 2.75 and 1 at 2.82 Å) [MgP₄ tetrahedron, angles 105 to 117°]", "P1": "2 Mg at 2.63 Å (117° apart) and 4 Ba (2 at 3.12 and 2 at 3.26 Å)", "P2": "2 Mg at 2.75 and 2.82 Å (132° apart) and 6 Ba (2 at 3.19, 2 at 3.32 and 2 at 3.37 Å)"}, "shortest_distances_of_other_pairs_Å": {"Ba–Mg": 3.41, "Ba–Ba": 3.75}, "lowest_mixture_of_other_formulas": [{"formula": "Ba3P2", "space_group": "I-42d", "share_of_atoms": 0.5, "formation_energy_eV_per_atom": -1.259, "structure_is_from": "the Materials Project"}, {"formula": "BaMg2P2", "space_group": "P-3m1", "share_of_atoms": 0.5, "formation_energy_eV_per_atom": -1.133, "structure_is_from": "the Materials Project"}], "energy_above_that_mixture_meV_per_atom": -14}, "structure": {"cell": {"a": 4.468, "b": 16.898, "c": 8.002}, "sites": [["Ba", "4a", 0, 0.0445, 0], ["Ba", "4a", 0, 0.2033, 0.3273], ["Mg", "4a", 0, 0.4074, 0.1397], ["P", "4a", 0, 0.1674, 0.7097], ["P", "4a", 0, 0.4458, 0.8061]], "relaxed_in": "r²SCAN+rVV10", "before_relaxation": {"source": "a calculated one, made by putting other elements into a structure from the Materials Project or the Crystallography Open Database and relaxing it with the learned potential PET-OMat", "space_group": "Cmc2_1", "cell": {"a": 4.481, "b": 17.044, "c": 8.139}, "sites": [["Ba", "4a", 0, 0.0446, 0], ["Ba", "4a", 0, 0.2039, 0.3376], ["Mg", "4a", 0, 0.4075, 0.1434], ["P", "4a", 0, 0.1679, 0.7136], ["P", "4a", 0, 0.4456, 0.8095]]}}, "notes_on_the_results": {"notes": ["Through its 5 P, Ba1 shares edges with 6 Ba and 4 Mg, and corners with 11 Ba (Ba–P–Ba 103 to 149°) and 2 Mg. Through its 5 P, Ba2 shares edges with 4 Ba and 3 Mg, and corners with 11 Ba (Ba–P–Ba 99 to 149°) and 4 Mg. Through its 4 P, Mg shares edges with 7 Ba, and corners with 6 Ba and 4 Mg (Mg–P–Mg 117 to 132°).", "Another structure of this formula, one from our own calculations in space group Ibam, lies 4 meV per atom below the crystal, which counts as a tie, and its volume is about 2% smaller.", "The relaxed crystal is itself among the listed phases, one from OQMD.", "No moments survive from a start with parallel spins.", "The band gap is indirect, from Γ to the zone-boundary point k = (0, 1, 0). The least direct gap lies at the zone-boundary point k = (0, 1, 0). Here k is in the reciprocal axes of the conventional cell."]}, "run_times": {"relaxation_and_ground_state": ["r²SCAN+rVV10 single point, 2 runs (10 atoms): 17 s (45 k-points, spin-polarised) and 19 s (160 k-points) on 4 vCPUs (AMD EPYC).", "r²SCAN+rVV10 relaxation (10 atoms, 45 k-points, 5 steps): 25 s on 4 vCPUs (AMD EPYC).", "r²SCAN+rVV10 single point with band energies (10 atoms, 45 k-points, bands at 62 k-points): 11 s on 16 vCPUs (AMD EPYC).", "r²SCAN+rVV10 single point with band energies (10 atoms, 45 k-points, bands at 17 k-points): 18 s on 4 vCPUs (AMD EPYC).", "Together these used 8.2 vCPU-minutes."]}}